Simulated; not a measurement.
{"formula": "Ba2AgAs", "space_group": "Fm-3m", "property": "band gap under pressure", "method": {"name": "r²SCAN+rVV10, from cells of slightly less and more volume with the shape and atoms relaxed, at 0 K", "program": "dft", "known_error": "In our tests of r²SCAN on nine mostly stiff crystals without moments, the gap's dE/d ln V was on average 1.0 eV from the measured one and its dE/dP 7 meV per GPa, though a soft crystal's error per GPa can be many times that."}, "caution": "Some of these results are doubtful; see the notes after them.", "structure": {"cell": {"a": 7.969}, "sites": [["Ba", "8c", 0.25, 0.25, 0.25], ["Ag", "4a", 0, 0, 0], ["As", "4b", 0.5, 0.5, 0.5]], "relaxed_in": "r²SCAN+rVV10", "starting_structure": "a calculated one from the Alexandria database"}, "values": {"gap_slope_with_pressure_meV_per_GPa": -10.4, "gap_slope_with_log_volume_eV": 0.39, "least_direct_gap_slope_with_log_volume_eV": 0.85, "hydrostatic_bulk_modulus_GPa": 37.0}, "ground_state": {"method": "r²SCAN+rVV10", "program": "dft", "energy_above_hull_meV_per_atom": 79, "band_gap_eV": 0.43, "magnetic_order": "none"}, "notes_on_the_results": {"notes": ["With 2% less and more volume (steps of 0.02 in ln V), and the shape and atoms relaxed, the pressure changes by +0.77 and −0.71 GPa, which is a bulk modulus of 37.0 GPa.", "The r²SCAN+rVV10 gap changes by −8 meV when squeezed and by +8 meV when stretched, so dE/d ln V is 0.39 eV and dE/dP is −10.4 meV per GPa.", "The least direct gap changes by −17 meV when squeezed and by +16 meV when stretched, so its dE/d ln V is 0.85 eV and its dE/dP is −22.9 meV per GPa.", "A slope of under 1 eV in the volume is within the method's error, so even its sign is unsure.", "The remaining notes are on the crystal's structure and ground state.", "In r²SCAN+rVV10, a gap as narrow as this crystal's is often half the real one, or less."]}, "run_times": {"this_property": ["r²SCAN+rVV10 relaxation in a fixed cell, 3 runs (4 atoms, 7×7×7 k-mesh, 1 step): 5 s each on 4 vCPUs (AMD EPYC), summing to 15 s.", "r²SCAN+rVV10 single point with band energies, 3 runs (4 atoms, 6×6×6 k-mesh): from 8 s (bands at 25 k-points) to 8 s (bands at 27 k-points) on 4 vCPUs (AMD EPYC), summing to 24 s.", "Together these used 2.6 vCPU-minutes."]}}